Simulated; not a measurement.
{"formula": "Cu5SiSb", "space_group": "P4/mmm", "property": "Mössbauer parameters", "of": {"nucleus": "121Sb"}, "method": {"name": "r²SCAN", "program": "dft", "known_error": "In our tests its isomer shifts missed 16 measured ones by 0.5 mm/s on average, and its quadrupole couplings missed 83 measured ones of various elements, three of them Sb's, by 10% in the median."}, "notes": ["The parameters are for atoms at rest. Velocities are for the γ ray of 37.13 keV. The coupling is eQVzz, for the ground level's tabulated quadrupole moment Q of −543 mb (Stone, IAEA, INDC(NDS)-0833, 2021).", "The isomer shift is against InSb, from the density at the nucleus by a straight line that is fitted to the measured shifts of 16 sites. In our tests that line put InSb itself at +0.47 mm/s, and not at zero. How well it ranks similar crystals hasn't been tested.", "Spin–orbit coupling is left out, which can move the gradients at and beside Sb. In our tests it moved some heavy elements' by next to nothing, and Bi's in Bi₂Se₃ by over half."], "values": {"sites": {"Sb": {"isomer_shift_mm_per_s": 1.35, "quadrupole_coupling_mm_per_s": 5.68, "Vzz_1e21_V_per_m2": -13.0, "asymmetry": 0, "Vzz_axis": "along c"}}}, "structure": {"cell": {"a": 4.028, "c": 6.073}, "sites": [["Cu", "1a", 0, 0, 0], ["Cu", "4i", 0, 0.5, 0.2928], ["Si", "1b", 0, 0, 0.5], ["Sb", "1c", 0.5, 0.5, 0]], "relaxed_in": "r²SCAN", "starting_structure": "a calculated one from the Alexandria database"}, "ground_state": {"method": "r²SCAN", "program": "dft", "energy_above_hull_meV_per_atom": 101, "magnetic_order": "none"}, "notes_on_the_results": {"notes": ["By Löwdin's projections, Sb's valence shell holds 1.69 s and 4.11 p electrons, of which the p orbital along the axis of Vzz holds 1.44 electrons, and the two across it 1.33 each on average. These counts move charge from anions to cations, so they compare only between sites with like neighbours, and to about 0.03 electron. In our tests an imbalance of under 0.2 electron followed the gradient poorly. In a few test crystals an s electron was worth about −19 mm/s of shift, and a p electron +1."]}, "run_times": {"this_property": ["r²SCAN single point with electric field gradients (7 atoms, 4,046 k-points): 14 s on 16 vCPUs (Intel Xeon).", "r²SCAN single point with electric field gradients (7 atoms, 1,792 k-points): 48 s on 4 vCPUs (Intel Xeon).", "r²SCAN single point (7 atoms, 864 k-points): 23 s on 4 vCPUs (Intel Xeon).", "Together these used 8.5 vCPU-minutes."]}}